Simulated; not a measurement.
{"formula": "Sc5CoRu4", "space_group": "P4/mmm", "property": "magnetic ground state among collinear orders", "method": {"name": "r²SCAN", "program": "dft", "known_error": "On metals of V to Ni other than oxides and halides in our tests, it told rightly whether a magnet has a net moment or is an antiferromagnet in 82 of 96, made strong magnets' net moments 14% too large on average, and gave moments to 13 of 22 that have no magnetic order. Its competing phases and elements may have used any of our builds. Put on one zero, their energies agreed within 0.13 meV per atom in nine of ten, but about one magnetic run in fifty ended in another state."}, "notes": ["The moments are spins alone, and a site's is that within a sphere whose radius is about 0.4 of its atom's shortest bond.", "A label such as Sc3 counts that element's sites, in the structure's order.", "Moments that are too large can reverse the polarisation's sign, as they do in iron.", "r²SCAN puts the magnetic metals Cr, Fe and Co too low in energy beside many of their compounds, so one that has been made can seem unstable, most of all where that element is among its competing phases.", "In our tests r²SCAN made most magnetic metals' net moments too large, a few by over half. A weak moment can be several times too large, and even a large one may not be real."], "caution": "Some of these results are doubtful; see the notes after them.", "structure": {"cell": {"a": 3.192, "c": 15.848}, "sites": [["Sc", "1a", 0, 0, 0], ["Sc", "2g", 0, 0, 0.2013], ["Sc", "2g", 0, 0, 0.4017], ["Co", "1d", 0.5, 0.5, 0.5], ["Ru", "2h", 0.5, 0.5, 0.101], ["Ru", "2h", 0.5, 0.5, 0.3037]], "relaxed_in": "r²SCAN", "starting_structure": "a calculated one from the Alexandria database"}, "values": {"magnetic_order": "ferromagnetic", "kind_of_order_is_decided_in_this_method": true, "net_moment_μB_per_formula_unit": 0.43, "magnetisation_T": 0.031, "site_moments_μB": {"Sc3": -0.19, "Co": 1.21, "Ru1": -0.03}, "spin_polarisation_at_fermi_level_percent": -2, "list_of_orders": [{"order": "parallel spins", "energy_meV_per_magnetic_atom": 0}, {"order": "spins opposed in none of the Co–Co pairs at 3.19 Å, none at 4.52 Å and all at 15.83 Å", "energy_meV_per_magnetic_atom": 10.5}, {"order": "spins opposed in 1/4 of the Co–Co pairs at 3.19 Å, half at 4.52 Å and none at 15.83 Å", "energy_meV_per_magnetic_atom": 32}, {"order": "spins opposed in half of the Co–Co pairs at 3.19 Å, all at 4.52 Å and none at 15.83 Å", "energy_meV_per_magnetic_atom": 42}, {"order": "spins opposed in all of the Co–Co pairs at 3.19 Å, none at 4.52 Å and none at 15.83 Å", "energy_meV_per_magnetic_atom": 101}]}, "ground_state": {"method": "r²SCAN", "program": "dft", "energy_above_hull_meV_per_atom": 7}, "notes_on_the_results": {"notes": ["By their coarse meshes of k-points, the list's energies can be several meV off.", "The polarisation is averaged over about 0.1 eV, and is negative since it favours the minority spin.", "This is the lowest state found from nine collinear starts. The list's distances and energies, per Co, are from rougher runs with fewer k-points, on the structure relaxed from parallel spins. With the two compared states relaxed and with the full k-points, the best other state lies 7.6 meV per Co higher. The list leaves out further states, from +60 up."]}}